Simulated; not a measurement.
{"formula": "Mg2TeSe", "space_group": "Cm", "property": "point defect", "of": {"defect": "Mg vacancy", "site": ["Mg", "2a", 0.2345, 0, 0.7426]}, "method": {"name": "HSE06 supercell at one k-point, with the atoms held where r²SCAN+rVV10 left them after a search in PBEsol, and corrected for its size", "program": "VASP 6.6.1, with our DFT code for the band gap and the permittivities, and pydefect 0.10.1 for the correction", "known_error": "This sort of defect wasn't checked systematically, but donors' levels deeper than 0.1 eV were 0.3 eV from measured ones on average, and anion vacancies' 0.5 eV; it binds localised holes less deeply than our study in r²SCAN, by up to 2 eV in the widest gaps."}, "notes": ["Charges from +4 to −2 were calculated, in a supercell of 48 atoms whose images lie 11.5 Å apart. There, at one mean-value k-point, away from Γ, VASP relaxed 47 defect structures with PBEsol, and then, with r²SCAN+rVV10, the best at each charge that the defect held. A relaxation stops, often at its first step in the second functional, once it is predicted to gain under 4 meV more in the first or 8 meV in the second, and that gain is counted. One that runs out of steps may have up to 50 meV left. The size correction (after Kumagai and Oba) uses a static permittivity of 7.0 to 7.1 by axis. Of three sites it is on the one that is lowest at a charge of −2, by 0.06 and 0.11 eV in PBEsol. Its other charges were started only there, and on another site its levels may differ. Of the four sites that Mg has, only three were calculated.", "The remaining notes are on the crystal's structure and ground state.", "The gap in r²SCAN+rVV10 is typically 20 to 30% too narrow, by our tests.", "With spin–orbit coupling a gap in r²SCAN+rVV10 is usually too narrow, so it needn't be nearer the real one than the gap without."], "caution": "Some of these results are doubtful; see the notes after them.", "values": {"host_band_gap_eV": 3.01, "stable_charges": [2, 0, -1, -2], "further_charges_may_be_stable": true, "transition_levels": [{"charges": "+2/0", "above_valence_band_eV": 0.63, "below_conduction_band_eV": 2.39}, {"charges": "0/-1", "above_valence_band_eV": 1.07, "below_conduction_band_eV": 1.94}, {"charges": "-1/-2", "above_valence_band_eV": 1.31, "below_conduction_band_eV": 1.7}]}, "structure": {"cell": {"a": 14.476, "b": 4.377, "c": 7.567, "beta": 100.3}, "sites": [["Mg", "2a", 0, 0, 0], ["Mg", "2a", 0.2345, 0, 0.7426], ["Mg", "2a", 0.4795, 0, 0.4596], ["Mg", "2a", 0.7451, 0, 0.2121], ["Te", "2a", 0.4294, 0, 0.7971], ["Te", "2a", 0.6741, 0, 0.5307], ["Se", "2a", 0.1814, 0, 0.0488], ["Se", "2a", 0.9257, 0, 0.2862]], "relaxed_in": "r²SCAN+rVV10", "starting_structure": "a calculated one from the Alexandria database"}, "ground_state": {"method": "r²SCAN+rVV10", "program": "our DFT code", "energy_above_hull_meV_per_atom": 26, "magnetic_order": "none"}, "notes_on_the_results": {"notes": ["VASP then ran HSE06 on five of the defect's structures and on the perfect cell, with the atoms held. Those are the states that were stable in r²SCAN or might become so. The valence-band top is the perfect cell's highest level, moved by r²SCAN's step from its k-point to the true top, and the gap of 3.0 eV is HSE06's by our DFT code. These values leave out spin–orbit coupling, which narrows the ground state's gap by 0.10 eV.", "A hybrid can put a charge's structures and spins in another order than r²SCAN+rVV10 does, and tends to favour bonds between anions. So any other one that r²SCAN+rVV10 had relaxed was to be repeated too, if by r²SCAN+rVV10's differences of energy it would come within 0.2 eV of being stable in HSE06, within 0.5 eV at a charge that HSE06 hadn't yet run, or within 0.8 eV where it has more such bonds than r²SCAN+rVV10's choice. That added six runs, at a charge of +2, +1 and 0. By those, the charge of 0 comes out stable too. For the charge of +2, a state with one more such bond lies 0.02 eV below the first one that HSE06 ran, and takes its place. r²SCAN+rVV10 had put it about as low as its own choice. One further state at a charge of +1 was left out, since r²SCAN+rVV10 holds its carriers only loosely. It may be stable all the same.", "As the Fermi level rises through the gap, the defect's charge goes from +2 to 0, then −1, then −2. (+2/0) lies 0.63 eV above the valence-band top and 2.39 eV below the conduction-band bottom. It takes more than one electron at once, and there the charge +1 lies at most 0.63 eV higher (which is what a free hole adds to the charge of 0), so the size of any negative U isn't known. (0/−1) lies 1.07 eV above the valence-band top and 1.94 eV below the conduction-band bottom. (−1/−2) lies 1.31 eV above the valence-band top and 1.70 eV below the conduction-band bottom.", "Counting from the valence-band top, the study from r²SCAN+rVV10's energies, in the same gap, has (+2/−1) unsettled at 0.53 eV; (−1/−2) at 1.75 eV. That study's energy at a charge of −1 isn't plain r²SCAN's, whose self-interaction tends to spread a carrier. The trapped hole's energy is taken from its orbital, as calculated in the same structure without that carrier. Not all of that study's levels are settled.", "At a charge of −2, its nearest Se (at first 2.57 Å away) moves about 0.05 Å inwards, and its 3 nearest Te (at first 2.77 Å away) move about 0.2 Å inwards. At a charge of −1, with one unpaired electron and 76% of the atoms' spin on two Te, its nearest Se (at first 2.57 Å away) moves about 0.05 Å inwards, and its 3 nearest Te (at first 2.77 Å away) move about 0.25 Å inwards. At a charge of 0, one Te atom nearby moves 1.1 Å towards the site, and then has 1 Te at 2.83 Å and 2 Mg at 2.88 Å, while one other Te atom moves 0.6 Å. At a charge of +2, one Te atom nearby moves 3.4 Å, into the empty site, and then has 1 Se at 2.84 Å and 2 Te at 2.90 to 2.94 Å.", "With self-interaction taken out, the study in r²SCAN traps a hole 1.75 eV from the valence-band top, at a charge of −1. Methods can differ by half an eV or more on such a carrier, even on one structure.", "At a charge of 0 at least one starting structure didn't settle, or rearranged the whole cell, and is left out. At a charge of 0 or above, the vacancy's holes can bond the anions around it in many ways. So further starting structures brought those anions together, or moved one towards the empty site. The most promising new structures, if any, were also relaxed in r²SCAN+rVV10, and count where it finds them clearly lower. A still lower one isn't ruled out.", "These further numbers aren't settled. Another state at a charge of 0 isn't counted, since a carrier is held only weakly or loosely, and a distortion that wasn't calculated might trap it. If it is counted, then by HSE06's own states, at +3, +2, 0, −1 and −2, the uncounted state at a charge of 0 misses being stable by 0.27 eV.", "At a charge of +2 it has in effect become Te on Mg's site beside a vacancy of Te. No barrier to that change was calculated, so a plain vacancy may persist, with other levels. Only the nearest neighbours are listed, so longer bonds may be left out.", "HSE06 often makes so wide a gap too narrow, by a few tenths of an eV or, in the widest, by over 2 eV, so levels may lie further from one edge or both than is given, and one just inside the true gap may be missed.", "Another form of this crystal is 3 meV per atom lower, so this one may be unstable to a distortion that this supercell can't hold."]}, "run_times": {"this_property": ["Our DFT code, r²SCAN single point, 2 runs (8 atoms): 9 s (48 k-points) and 21 s (160 k-points) on 4 vCPUs (AMD EPYC).", "Our DFT code, r²SCAN single point with band energies, 3 runs (8 atoms, 48 k-points): from 12 s (bands at 16 k-points) to 26 s (bands at 97 k-points) on 4 vCPUs (AMD EPYC), summing to 50 s.", "Our DFT code, HSE06 single point with band energies (8 atoms, 48 k-points, bands at 1 k-point): 46 s on 16 vCPUs (AMD EPYC).", "Our DFT code, r²SCAN single point with band energies (8 atoms, 80 k-points, bands at 4 k-points): 24 s on 4 vCPUs (Intel Xeon).", "Our DFT code, r²SCAN DFPT Γ-point phonons, permittivity and Born charges with their ground state (8 atoms, 72 k-points, further k-points of its own for the field's response): 55 s on 16 vCPUs (Intel Xeon).", "pydefect, finite-size charge corrections, 60 runs: 1 to 4 s each on 4 vCPUs, summing to 2.1 min.", "Its runs, timed or not, include those on the perfect crystal, and the semilocal search for the defect's structures."]}}